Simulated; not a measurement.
{"formula": "BaTi2O5", "space_group": "C2", "property": "dielectric response", "method": {"name": "r²SCAN perturbation theory, at 0 K", "program": "dft", "known_error": "In our tests against measurements, in r²SCAN, electronic permittivities under 5, in transition metals' compounds, were typically 10% off (4 crystals), and static ones from 20 to 40 were 16% off (20, mostly measured at room temperature)."}, "notes": ["The indices and the reflectance, at normal incidence, hold well below the gap and above the vibrations, and the polarisability is by Clausius and Mossotti's relation. A single permittivity is a mean over directions, and the single index and the reflectance follow from the mean electronic permittivity. The principal indices are listed lowest first, and the birefringence is their spread.", "Tensors have x along a and y in the plane of a and b, and a Born tensor is that of the atom at its site's listed position, with a row for each direction of the field. An element's sites are numbered in the structure's order.", "The listed frequencies are harmonic, at Γ and transverse, with each degenerate set given once. Stability away from Γ wasn't calculated.", "The static permittivity is for a cell that keeps its shape, so it leaves out any part from a piezoelectric strain.", "The remaining notes are on the crystal's structure and ground state.", "The gap in r²SCAN is typically 20 to 30% too narrow, by our tests."], "values": {"static_permittivity": 34.0, "electronic_permittivity": 4.89, "ionic_permittivity": 29.1, "refractive_index": 2.21, "principal_refractive_indices": [2.168, 2.231, 2.232], "birefringence": 0.064, "reflectance_below_the_gap": 0.142, "electronic_polarisability_Å3_per_formula_unit": 13.8, "static_permittivity_tensor": [[27.3, 0, 7.3], [0, 27.9, 0], [7.3, 0, 46.8]], "electronic_permittivity_tensor": [[4.97, 0, 0.03], [0, 4.98, 0], [0.03, 0, 4.7]], "born_charges_e": [{"site": "Ba1", "mean": 2.97, "tensor": [[3.03, 0, 0.04], [0, 2.72, 0], [-0.23, 0, 3.17]]}, {"site": "Ba2", "mean": 2.85, "tensor": [[2.82, 0, -0.17], [-0.13, 2.72, 0], [-0.15, 0, 3.01]]}, {"site": "Ti1", "mean": 5.63, "tensor": [[5.48, 0.05, 0.05], [0.06, 6.25, -0.02], [0.63, -0.13, 5.17]]}, {"site": "Ti2", "mean": 4.92, "tensor": [[5.03, -0.06, -0.49], [-0.02, 5.36, 0.04], [-0.44, 0.01, 4.36]]}, {"site": "Ti3", "mean": 4.96, "tensor": [[5.5, 0.09, 0.76], [0.05, 4.84, 0.03], [0.34, 0.04, 4.56]]}, {"site": "O1", "mean": -2.85, "tensor": [[-1.6, 0, -0.32], [0, -1.73, 0], [-0.44, 0, -5.2]]}, {"site": "O2", "mean": -2.76, "tensor": [[-1.59, -0.08, 0.05], [-0.11, -5.11, -0.04], [-0.03, 0.06, -1.59]]}, {"site": "O3", "mean": -2.84, "tensor": [[-5.06, -0.1, 0.8], [-0.15, -1.69, 0.07], [0.67, 0.04, -1.78]]}, {"site": "O4", "mean": -2.55, "tensor": [[-3.48, -0.05, -0.14], [-0.03, -1.4, -0.07], [0.03, -0.07, -2.77]]}, {"site": "O5", "mean": -2.47, "tensor": [[-2.76, -0.13, -0.8], [-0.16, -1.48, 0], [-0.95, 0, -3.18]]}, {"site": "O6", "mean": -2.86, "tensor": [[-2.75, 0.01, 0.37], [0.03, -4.49, -0.01], [0.31, -0.01, -1.32]]}, {"site": "O7", "mean": -2.16, "tensor": [[-1.76, 0.02, -0.37], [0.01, -1.51, -0.05], [-0.21, 0, -3.22]]}, {"site": "O8", "mean": -2.78, "tensor": [[-2.13, -0.05, 0.08], [-0.02, -3.99, 0], [0.14, -0.03, -2.23]]}], "infrared_active_frequencies_cm-1": [73, 89, 90, 93, 97, 100, 109, 120, 124, 131, 148, 155, 156, 159, 174, 178, 186, 192, 203, 207, 223, 231, 234, 261, 265, 270, 275, 278, 279, 290, 303, 305, 306, 316, 320, 323, 330, 334, 337, 345, 348, 353, 360, 372, 375, 400, 410, 414, 422, 427, 455, 480, 481, 500, 524, 528, 537, 549, 566, 574, 591, 644, 651, 692, 702, 755, 783, 833, 885], "permittivity_that_each_adds": [3.07, 0.0, 1.36, 0.23, 0.03, 0.01, 1.41, 6.47, 0.12, 0.0, 0.05, 1.06, 1.02, 1.35, 0.39, 0.02, 0.15, 0.0, 0.0, 0.01, 0.0, 0.05, 0.41, 0.32, 0.25, 0.15, 0.59, 0.23, 3.16, 0.05, 0.15, 0.09, 0.07, 0.78, 1.32, 0.08, 0.09, 1.03, 0.6, 0.0, 0.02, 0.27, 0.01, 0.24, 0.01, 0.07, 0.0, 0.01, 0.49, 0.01, 0.25, 0.0, 0.0, 0.04, 0.01, 0.01, 0.3, 0.0, 0.47, 0.0, 0.21, 0.13, 0.0, 0.28, 0.0, 0.01, 0.0, 0.09, 0.0], "other_optical_frequencies_cm-1": [], "highest_polar_longitudinal_frequency_cm-1": 888}, "measured": ["Measured: highest zone-centre phonon 881.5 cm⁻¹ (confocal Raman).", "Measured: static permittivity 200 (ceramic, 293 K, at 1 MHz).", "Measured: static permittivity 42 (ceramic, at 10 GHz).", "Measured: static permittivity 182 (ceramic, 253 K, at 1 MHz)."], "structure": {"cell": {"a": 16.902, "b": 3.926, "c": 9.475, "beta": 102.98}, "sites": [["Ba", "2a", 0, 0, 0], ["Ba", "4c", 0.1317, 0.9979, 0.4836], ["Ti", "4c", 0.0387, 0.4714, 0.7095], ["Ti", "4c", 0.1665, 0.5054, 0.1955], ["Ti", "4c", 0.2064, 0.5098, 0.8729], ["O", "2b", 0, 0.51, 0.5], ["O", "4c", 0.035, 0.0162, 0.7093], ["O", "4c", 0.0577, 0.5111, 0.2111], ["O", "4c", 0.1084, 0.5051, 0.9263], ["O", "4c", 0.1525, 0.5059, 0.6858], ["O", "4c", 0.1753, 0.0065, 0.1627], ["O", "4c", 0.2109, 0.5032, 0.3776], ["O", "4c", 0.2352, 0.0073, 0.8991]], "relaxed_in": "r²SCAN", "starting_structure": "a measured one from the Crystallography Open Database"}, "ground_state": {"method": "r²SCAN", "program": "dft", "energy_above_hull_meV_per_atom": 5, "magnetic_order": "none"}, "notes_on_the_results": {"notes": ["Of the 29.1 that the ions add to the mean permittivity, 6.47 comes from the vibration at 120 cm⁻¹ (kinetic energy 46% Ba and 46% O), 3.16 from that at 279 cm⁻¹ (74% O and 26% Ti) and 3.07 from that at 73 cm⁻¹ (82% Ba and 14% Ti). The polar vibrations' mean frequency, weighted by what each adds and taken over inverse squares, is 134 cm⁻¹.", "The lowest optical vibration's kinetic energy is 82% Ba and 14% Ti, and the highest one's 77% O and 23% Ti."]}, "run_times": {"this_property": ["r²SCAN DFPT Γ-point phonons, permittivity and Born charges with their ground state (24 atoms, 36 k-points, 128-point k-mesh for the field's response in a reduced basis): 60 min on 16 vCPUs (Intel Xeon)."]}}